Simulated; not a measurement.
{"formula": "CsScVI6", "space_group": "P312", "property": "magnetic ordering temperature, exchange couplings and magnons", "method": {"name": "r²SCAN+U+rVV10 (U = 1 eV on V) fit to collinear orders' energies, with a classical Monte Carlo", "program": "The DFT code and UppASD 6.0.2", "known_error": "On oxides and fluorides with a U it was mostly too low, and came within a quarter of the measured ordering temperature for 7 of 9 in our first test but only 1 of 11 in a second, where it gave 0.1 to 2 times the measured one, and it was far too high for a ferromagnetic iodide."}, "notes": ["These values belong to the calculated collinear order, which may well not be the real one, and another order would have others.", "The couplings are from the energies of collinear orders, with the relaxed crystal held. 10 runs were made, in cells of up to 36 atoms. The k-meshes have 8 to 12 points.", "The model leaves out anisotropy, which can hold a collinear order against a small gain.", "The Curie–Weiss temperature is much rougher than an ordering temperature, and can have the wrong sign where couplings compete.", "A coupling's neighbours are the number of such pairs that an atom of its first site has, on average.", "With the same couplings, quantum spins S would have mean-field and Curie–Weiss temperatures (S + 1)/S times as large as these classical ones.", "With a U the couplings and magnons may still be too strong. Classical spins order too low, which can hide that in the temperature.", "The values leave out spin–orbit coupling.", "The remaining notes are on the crystal's structure and ground state.", "In our tests on five chlorides and bromides, the gap in r²SCAN with a U was up to 1.5 eV too narrow.", "r²SCAN+U+rVV10 can choose the wrong magnetic order, or give one to a crystal that really has none."], "caution": "The crystal's structure or ground state is in some doubt; see the notes after the results.", "values": {"curie_temperature_K": null, "mean_field_temperature_K": null, "curie_weiss_temperature_K": 4.2, "model_keeps_the_order": false, "magnon_bandwidth_meV": null, "mean_spins_with_what_they_induce_μB": {"V": 3.0}, "chief_couplings": [{"pair": "V–V", "distance_Å": 7.33, "neighbours": 6, "J_meV": 0.18}, {"pair": "V–V", "distance_Å": 8.72, "neighbours": 2, "J_meV": -0.01}]}, "structure": {"cell": {"a": 7.33, "c": 8.716}, "sites": [["Cs", "1a", 0, 0, 0], ["Sc", "1d", "1/3", "2/3", 0.5], ["V", "1f", "2/3", "1/3", 0.5], ["I", "6l", 0.3605, 0.0022, 0.6891]], "relaxed_in": "r²SCAN+U+rVV10 (U = 1 eV on V)", "starting_structure": "a calculated one from the Alexandria database"}, "ground_state": {"method": "r²SCAN+U+rVV10", "program": "dft", "energy_above_hull_meV_per_atom": 65, "magnetic_order": "ferromagnetic", "kind_of_order_is_decided_in_this_method": false}, "notes_on_the_results": {"notes": ["They are fitted to E = −Σ J e·e over pairs of unit vectors, so a positive J favours parallel spins. There are 2 couplings, out to 8.7 Å, which take in those of longer bonds. The fit misses the energies by 0.01 meV per spin, where those energies span 0.77 meV per spin.", "All of one atom's couplings add up to: V +1.08 meV.", "Cooled in UppASD, the model ends in another collinear order, 0.03 meV per spin below this order. That gain is 4.8% of the cooled state's energy. In that state the V–V pairs at 8.72 Å that are parallel in this order have a mean cosine of −1.00.", "In a classical Monte Carlo (UppASD) the cooled state orders at 2.7 K, against 4.4 K in mean field. Since that state isn't the collinear order that was calculated, neither of its temperatures is given as a value.", "The remaining notes are on the crystal's structure and ground state.", "The magnetic order is undecided, since the lowest states are too close to rank with confidence. The spins lie 7.3 Å or more apart and hardly couple, so they would be paramagnetic at all but the lowest temperatures."]}, "run_times": {"this_property": ["r²SCAN+U+rVV10 single point, 8 runs (spin-polarised): from 19 s (18 atoms, 12 k-points) to 51 s (36 atoms, 9 k-points) on 16 vCPUs (Intel Xeon), summing to 4.3 min.", "r²SCAN+U+rVV10 single point, 2 runs (18 atoms, 12 k-points, spin-polarised): 67 to 89 s each on 4 vCPUs (Intel Xeon).", "UppASD, classical Heisenberg Monte Carlo temperature scan with the model's ground state (1 spin and 4 couplings per cell, supercells of some thousands of spins): 33 s on 16 vCPUs (AMD EPYC).", "Together these used 87 vCPU-minutes."]}}